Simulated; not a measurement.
{"material": "amorphous Zr₀.₆Ti₀.₄O₂ on GaN", "family": "amorphous insulators on GaN and silicon carbide", "design": {"channel": "GaN", "host": "Zr", "guest": "Ti", "share": 0.4, "nitrogen": 0}, "what": "one cell of amorphous Zr₀.₆Ti₀.₄O₂", "formula": "Ti14Zr21O70", "method": "Quenched from the melt with the learned potential PET-MAD, which also gave the vibrations, and relaxed with its cell in r²SCAN (our DFT code). The gap with vibrations is from one snapshot, so its difference from the gap at rest is noisy. A gap is at Γ. It passes over one filled level for every 20 anions, and up to as many empty ones that are spread over fewer than ten atoms. The optical permittivity is from r²SCAN in VASP.", "check_against_measurements": {"summary": "Barriers for holes were compared with 18 photoemission values from three groups, mostly of simple oxides on GaN. A change of insulator within one group's values was 0.63 eV off, against 1.03 eV for predicting no change, but among the metal oxides alone it was hardly better than predicting no change. Barriers for electrons failed the same check (1.6 eV off, no better than no change), and oxynitrides, the interface's own dipole and the other properties are unchecked.", "properties": {"barrier for holes": {"bar": "missed, with an error in a change of 0.63 eV, where 0.5 was allowed and predicting no change gives 1.03", "least_change_taken_as_resolved": "0.65 eV"}}, "failed": {"barrier for electrons": "an error in a change of 1.63 eV, against a bar of 0.50 and 1.60 for predicting no change"}}, "known_limit": "Against 12 measured cases on GaN and SiC, ten of this method's conduction edges were within about 0.8 eV, as often high as low. MgO's was about 3 eV too low, and that of an oxide of Al and Ti 1.5 eV too high. So a change in the barrier for electrons between insulators was no better than predicting none.", "caveats": ["By our own rule, a cell is partly crystallised if its cations' strongest Bragg peak is over half a perfect crystal's. Glassy ones have 0.15 to 0.4 of it, and some lie between.", "The hybrid's gaps of these glasses can miss those of real films by about 2 eV either way. Silica's is 9.9 eV against a measured 8.9 (Afanas'ev and Stesmans, 2000), and MgO's barriers on GaN are 2.3 eV for holes and 0.1 for electrons, against a measured 1.2 and 2.8 (Supardan and colleagues, 2019)."], "quench_ps": 14.4, "partly_crystallised": false, "density_g_cm3": 4.464, "optical_permittivity_zz": 4.431, "gap_ev": {"r2scan": 3.724, "hse06": 4.951, "dielectric_dependent_pbe0": 5.485, "dielectric_dependent_pbe0_with_vibrations": 5.151}, "cations": {"Ti": {"anions_around": 5.571, "median_bond_angstrom": 1.937}, "Zr": {"anions_around": 6.381, "median_bond_angstrom": 2.125}}, "largest_force_left_ev_angstrom": 0.028, "structure_from_learned_potential": {"lattice_angstrom": [[11.132, 0.0, 0.0], [0.0, 11.132, 0.0], [0.0, 0.0, 11.132]], "sites_fractional": [["Zr", 0.0548, 0.5137, 0.5893], ["O", 0.958, 0.8151, 0.913], ["Zr", 0.3645, 0.6116, 0.5236], ["Zr", 0.5619, 0.774, 0.0047], ["Ti", 0.8849, 0.4458, 0.8368], ["O", 0.8789, 0.4633, 0.1889], ["O", 0.2411, 0.9258, 0.2975], ["Zr", 0.3969, 0.5627, 0.2103], ["Zr", 0.2108, 0.8279, 0.6592], ["O", 0.2001, 0.0731, 0.542], ["Zr", 0.0724, 0.6522, 0.8586], ["O", 0.0938, 0.2104, 0.8456], ["O", 0.8768, 0.3168, 0.3781], ["O", 0.9362, 0.1296, 0.6435], ["O", 0.8234, 0.9016, 0.7182], ["O", 0.081, 0.3261, 0.2375], ["O", 0.0521, 0.6388, 0.2672], ["Ti", 0.6603, 0.2457, 0.8173], ["O", 0.8955, 0.6149, 0.8114], ["O", 0.2562, 0.7811, 0.4887], ["O", 0.5761, 0.6368, 0.892], ["Zr", 0.0555, 0.4944, 0.1528], ["O", 0.2269, 0.5528, 0.8932], ["Ti", 0.1281, 0.7765, 0.3064], ["Ti", 0.2598, 0.0806, 0.3948], ["O", 0.8322, 0.2747, 0.8755], ["Zr", 0.8002, 0.4946, 0.3566], ["O", 0.3783, 0.7372, 0.9638], ["O", 0.4355, 0.5011, 0.3766], ["O", 0.7296, 0.1882, 0.6686], ["O", 0.4802, 0.7369, 0.4458], ["O", 0.3019, 0.7083, 0.2713], ["O", 0.7239, 0.8809, 0.4203], ["O", 0.5805, 0.993, 0.6117], ["Ti", 0.3221, 0.8897, 0.9226], ["O", 0.6098, 0.3805, 0.7365], ["O", 0.2121, 0.5216, 0.5143], ["Zr", 0.2564, 0.2821, 0.2041], ["Ti", 0.3827, 0.8423, 0.3564], ["O", 0.8606, 0.915, 0.2081], ["O", 0.6015, 0.1658, 0.3597], ["O", 0.3239, 0.2309, 0.3668], ["Ti", 0.8253, 0.057, 0.7527], ["Ti", 0.9685, 0.2113, 0.9694], ["O", 0.9301, 0.0554, 0.8887], ["Zr", 0.9004, 0.7569, 0.1201], ["O", 0.2894, 0.1046, 0.1645], ["O", 0.4951, 0.1877, 0.7803], ["Ti", 0.0589, 0.9409, 0.8814], ["O", 0.3963, 0.4062, 0.8474], ["O", 0.6569, 0.4111, 0.247], ["O", 0.1017, 0.9748, 0.7276], ["O", 0.4447, 0.5154, 0.0352], ["Zr", 0.5298, 0.3284, 0.3688], ["Zr", 0.8501, 0.28, 0.5584], ["O", 0.088, 0.6897, 0.6688], ["O", 0.4365, 0.3453, 0.1902], ["O", 0.7822, 0.4859, 0.9578], ["O", 0.3515, 0.9324, 0.7644], ["O", 0.9264, 0.5385, 0.4749], ["Zr", 0.7734, 0.7552, 0.8153], ["O", 0.7522, 0.7658, 0.0114], ["O", 0.0784, 0.8481, 0.1624], ["O", 0.1905, 0.978, 0.9869], ["Zr", 0.745, 0.3744, 0.09], ["Ti", 0.6553, 0.5097, 0.6161], ["O", 0.6705, 0.5984, 0.4487], ["O", 0.6005, 0.2999, 0.9855], ["O", 0.2865, 0.294, 0.0142], ["O", 0.0122, 0.6271, 0.0341], ["O", 0.7037, 0.6423, 0.6828], ["Zr", 0.2012, 0.3684, 0.8658], ["O", 0.3387, 0.6932, 0.6966], ["Ti", 0.8771, 0.9278, 0.3669], ["Ti", 0.4409, 0.3218, 0.6907], ["O", 0.8298, 0.4243, 0.6787], ["Ti", 0.4459, 0.3576, 0.0152], ["O", 0.8737, 0.0862, 0.3969], ["Zr", 0.5311, 0.9969, 0.7783], ["O", 0.0551, 0.4651, 0.7765], ["O", 0.0416, 0.1229, 0.0946], ["O", 0.0263, 0.3751, 0.9881], ["Zr", 0.6395, 0.7353, 0.3341], ["O", 0.2623, 0.2945, 0.7035], ["O", 0.3991, 0.9926, 0.4442], ["Zr", 0.9518, 0.1965, 0.2649], ["O", 0.036, 0.3207, 0.578], ["O", 0.4692, 0.2927, 0.5405], ["O", 0.1057, 0.0997, 0.3092], ["O", 0.2378, 0.4785, 0.1766], ["O", 0.5286, 0.8929, 0.2904], ["O", 0.0146, 0.8446, 0.4066], ["O", 0.8477, 0.2278, 0.1119], ["Ti", 0.1578, 0.0141, 0.1593], ["O", 0.6919, 0.3836, 0.4896], ["O", 0.4659, 0.9457, 0.9755], ["Zr", 0.1134, 0.1739, 0.6626], ["O", 0.6136, 0.8463, 0.8325], ["O", 0.1789, 0.8017, 0.8519], ["O", 0.5441, 0.685, 0.1786], ["Zr", 0.4107, 0.5936, 0.8401], ["O", 0.6861, 0.0765, 0.8533], ["O", 0.4768, 0.5191, 0.6412], ["Zr", 0.5836, 0.0099, 0.4356], ["O", 0.7964, 0.6773, 0.2562]]}, "structure_after_r2scan": {"lattice_angstrom": [[11.196, -0.023, -0.066], [-0.023, 11.288, 0.09], [-0.066, 0.09, 10.907]], "sites_fractional": [["Zr", 0.0584, 0.5151, 0.5869], ["O", 0.9582, 0.8145, 0.9175], ["Zr", 0.3647, 0.6156, 0.5213], ["Zr", 0.5619, 0.7737, 0.0034], ["Ti", 0.8815, 0.4549, 0.8367], ["O", 0.8801, 0.4602, 0.1898], ["O", 0.2421, 0.9249, 0.2964], ["Zr", 0.3954, 0.5644, 0.2078], ["Zr", 0.2089, 0.8294, 0.6554], ["O", 0.2081, 0.071, 0.5487], ["Zr", 0.0736, 0.6535, 0.8587], ["O", 0.091, 0.2145, 0.8436], ["O", 0.8686, 0.3083, 0.3792], ["O", 0.9348, 0.1335, 0.6382], ["O", 0.8253, 0.9051, 0.7168], ["O", 0.0828, 0.3265, 0.2499], ["O", 0.0547, 0.6404, 0.2696], ["Ti", 0.661, 0.2448, 0.8187], ["O", 0.8961, 0.6201, 0.8096], ["O", 0.2541, 0.7802, 0.4823], ["O", 0.5728, 0.6406, 0.8895], ["Zr", 0.0569, 0.4933, 0.1619], ["O", 0.2266, 0.5533, 0.8903], ["Ti", 0.1315, 0.777, 0.3104], ["Ti", 0.2641, 0.0778, 0.3972], ["O", 0.8305, 0.2814, 0.881], ["Zr", 0.7944, 0.4932, 0.3536], ["O", 0.3783, 0.7368, 0.9636], ["O", 0.4375, 0.5043, 0.3763], ["O", 0.7312, 0.1939, 0.6696], ["O", 0.4816, 0.7404, 0.4446], ["O", 0.3051, 0.7103, 0.2658], ["O", 0.7243, 0.8769, 0.4225], ["O", 0.5834, 0.9985, 0.6106], ["Ti", 0.3217, 0.8876, 0.9233], ["O", 0.6034, 0.3774, 0.7371], ["O", 0.2136, 0.5238, 0.5115], ["Zr", 0.254, 0.2803, 0.206], ["Ti", 0.3877, 0.8433, 0.348], ["O", 0.8588, 0.903, 0.2052], ["O", 0.5993, 0.1677, 0.3598], ["O", 0.3228, 0.2274, 0.3707], ["Ti", 0.8256, 0.0584, 0.7503], ["Ti", 0.969, 0.2145, 0.9705], ["O", 0.9319, 0.0579, 0.8879], ["Zr", 0.9027, 0.7521, 0.1171], ["O", 0.2901, 0.1051, 0.1658], ["O", 0.4937, 0.1848, 0.7825], ["Ti", 0.0572, 0.9403, 0.882], ["O", 0.3937, 0.4067, 0.8462], ["O", 0.6562, 0.4103, 0.2428], ["O", 0.099, 0.9743, 0.7258], ["O", 0.4442, 0.5134, 0.034], ["Zr", 0.5306, 0.3289, 0.3698], ["Zr", 0.8501, 0.29, 0.5625], ["O", 0.0891, 0.6895, 0.6652], ["O", 0.4347, 0.3425, 0.1927], ["O", 0.7798, 0.4897, 0.9587], ["O", 0.3512, 0.931, 0.762], ["O", 0.9249, 0.5257, 0.4734], ["Zr", 0.7719, 0.7566, 0.8112], ["O", 0.7522, 0.7596, 0.0088], ["O", 0.0797, 0.8484, 0.1623], ["O", 0.191, 0.9786, 0.9854], ["Zr", 0.7473, 0.3709, 0.0881], ["Ti", 0.6515, 0.5112, 0.6175], ["O", 0.6692, 0.5976, 0.4503], ["O", 0.5998, 0.3, 0.9873], ["O", 0.287, 0.2945, 0.0149], ["O", 0.0127, 0.6201, 0.0339], ["O", 0.701, 0.6441, 0.6828], ["Zr", 0.1988, 0.3704, 0.8669], ["O", 0.3363, 0.6965, 0.6942], ["Ti", 0.8775, 0.9189, 0.3667], ["Ti", 0.437, 0.318, 0.6951], ["O", 0.8194, 0.4318, 0.6819], ["Ti", 0.4464, 0.3568, 0.0168], ["O", 0.8755, 0.0745, 0.3865], ["Zr", 0.53, 0.9977, 0.7797], ["O", 0.0508, 0.4686, 0.7783], ["O", 0.0447, 0.1258, 0.0971], ["O", 0.034, 0.3706, 0.9954], ["Zr", 0.6418, 0.7344, 0.3342], ["O", 0.2597, 0.2937, 0.7048], ["O", 0.405, 0.9889, 0.4391], ["Zr", 0.9545, 0.1948, 0.2689], ["O", 0.0357, 0.3254, 0.5834], ["O", 0.4666, 0.2984, 0.5414], ["O", 0.1106, 0.0992, 0.3134], ["O", 0.2384, 0.4756, 0.1779], ["O", 0.5326, 0.8924, 0.2826], ["O", 0.0172, 0.8418, 0.41], ["O", 0.8504, 0.2262, 0.1142], ["Ti", 0.1595, 0.0146, 0.16], ["O", 0.6883, 0.3867, 0.4896], ["O", 0.4661, 0.9431, 0.976], ["Zr", 0.1127, 0.174, 0.6618], ["O", 0.6158, 0.85, 0.8307], ["O", 0.1772, 0.8031, 0.8519], ["O", 0.5439, 0.6844, 0.1776], ["Zr", 0.4094, 0.593, 0.8383], ["O", 0.6874, 0.0777, 0.853], ["O", 0.4762, 0.5273, 0.6444], ["Zr", 0.5875, 0.0093, 0.4306], ["O", 0.7954, 0.6716, 0.257]]}, "run_times": ["r²SCAN and HSE06 on the channel's crystal in our DFT code (4 atoms): 11 s on 16 vCPUs (Intel Xeon).", "melt, quench and vibrations of the glass with PET-MAD, 6 runs (105 atoms): 2,204 to 2,506 s each on 4 vCPUs (AMD EPYC).", "r²SCAN relaxation of the glass in our DFT code, 6 runs (105 atoms): 229 to 558 s each on 16 vCPUs (AMD EPYC).", "levels of the glass in our DFT code, once with HSE06 and twice with dielectric-dependent PBE0, 6 runs (105 atoms): 241 to 384 s each on 16 vCPUs (AMD EPYC).", "melt and quench of the insulator on the channel with PET-MAD, 10 runs (282 atoms): 758 to 1,678 s each on 16 vCPUs (AMD EPYC, Intel Xeon).", "r²SCAN relaxation of the stack in our DFT code, 10 runs (372 atoms): 337 to 527 s each on 16 vCPUs (AMD EPYC, Intel Xeon)."]}